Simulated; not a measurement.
{"conductor": "Mo (bcc)", "grain_boundary": "asymmetric 40.5° boundary (5 -14 3)/(-5 -13 6) (Σ23)", "guest": "C", "series": ["One C atom in each repeat of the asymmetric 40.5° boundary (5 -14 3)/(-5 -13 6) (Σ23) of Mo (bcc)"], "method_of_the_energies": "Plane-wave PAW DFT in our DFT code, at 0 K, without vibrations or spin–orbit coupling. The periodic cell has 288 atoms, and two boundaries about 15 Å apart, which an inversion makes alike. r²SCAN relaxed its atoms (to 0.015 eV/Å, on a coarser mesh, and without the program's test for saddles) and its third vector. The energies are single points on a mesh of 14 k-points in the whole zone, in a single layer along the normal, with a Gaussian smearing of 0.15 eV extrapolated to none, and with the search for lower electronic states on. Those in PBEsol and RPBE are on r²SCAN's structures, scaled evenly to each method's own bulk volume. The plane waves fade out smoothly around 540 eV in r²SCAN, 510 eV in PBEsol and 510 eV in RPBE. The segregation energy is the cost of moving the guest to the boundary from the perfect crystal, so a negative one favours the boundary. In the perfect crystal the guest has the lowest of 2 forms that r²SCAN relaxed, in holes that a learned potential proposed or in an atom's place. That cell is fixed, and has 144 sites and 64 k-points. Any of the host's atoms that are gained or lost count at the bulk's energy. The clean boundary has the same cutoffs and k-points.", "method_of_the_resistance": "Landauer transmission at zero bias between two semi-infinite perfect crystals, from plane-wave PAW DFT in our DFT code, in r²SCAN, PBEsol and LAK (the meta-GGA of Lebeda, Aschebrock and Kümmel), all on one structure. The junction's potential comes from a slab of 433 atoms, with about 15 Å or more of each crystal, k-points that span 38 Å or more, a Gaussian smearing of 0.1 eV and no search for lower electronic states. Each crystal's potential comes from a bulk run of its own. The plane waves fade out smoothly around 540 eV in r²SCAN, 510 eV in PBEsol and 570 eV in LAK. The conductance per area, G, is averaged over the electrons' energies at 300 K, with the atoms at rest, and is summed over 42 inequivalent k-points in r²SCAN, on a fixed mesh of 10×8. With G₁ and G₂ the perfect crystals' ballistic conductances, the specific resistance is 1/G − (1/G₁ + 1/G₂)/2, a formula that takes the arriving electrons' directions to be randomised. 1 fΩ m² is 10⁻¹⁵ Ω m². The junction is one boundary of the periodic cell, cut midway to the next on each side, and not relaxed again. The program's second, refined self-consistent run was left out.", "structure_found_by": "The clean boundary is the lowest that r²SCAN relaxed after a search on learned potentials. The learned potential PET-MAD relaxed one C atom in each of 262 of the boundary's holes, which gave 82 unlike sites that lie within 4 Å of its plane and beside a disturbed atom. This series takes that potential's three lowest, and others spread evenly over its ranks. This one was number 34 from the lowest, and r²SCAN relaxed it, with no annealing. The guests repeat with the cell.", "tests": "For three lone O and C atoms at such boundaries in Ru and Cu, finer meshes at the boundary changed the segregation energy by at most 0.025 eV (2.5%). A finer sum over k-points, with 15 Å of each crystal in place of 11, changed the added resistance by at most 3% of itself. Thicker grains weren't tested with a guest. Without one, grains about 1.7 times as thick changed the resistance by 7% in MoSi2, by 4% in Cu and by under 2% in seven other conductors. On 15 ordered grain boundaries in 11 conductors, 25 Å of each crystal in the slab changed the resistance by at most 0.5%. As a second code, SIESTA with TBtrans repeated 21 of our smaller general boundaries and faults in PBEsol, on the same structures and by the same formula. Of those, 9 had guests, and all were drawn at random. Our DFT code's whole resistance differed from SIESTA's by a median 0.9%, and by at most 19%.", "lab_check": "We found no usable measurement of what a known amount of an impurity adds to a boundary's resistance. On elemental metals' clean boundaries this method missed its lab check, as in earlier studies, since real polycrystals resisted up to several times as much. These energies haven't been compared with measurements.", "geometry": {"chosen": "At random, from the boundaries with unlike planes on the two sides that fit a small periodic cell, are turned by over 15° and lie over 10° from a symmetric one, leaving out those near Σ3 to Σ11. It stands for a general boundary, but isn't a draw from a real film's.", "lower grain": {"plane": "(5 -14 3)", "along_x": "[-1 -1 -3]"}, "upper grain": {"plane": "(-5 -13 6)", "along_x": "[-1 -1 -3]"}, "disorientation_deg": 40.5, "that_smallest_equivalent_rotation's_axis_from_the_boundary's_normal_deg": 90, "sigma": 23, "largest_strain_of_either_grain_in_the_plane_percent": 0.0, "r²SCAN_lattice_constants_A": [3.151, 3.151, 3.151]}, "guests_per_nm2": 0.66, "segregation_energy_eV": {"r²SCAN": -1.49, "PBEsol": -1.46, "RPBE": -1.38}, "resistance": {"r²SCAN": {"specific_resistance_fOhm_m2": 0.99, "conductance_per_fOhm_m2": 0.5523, "perfect_crystal's_ballistic_conductance_per_fOhm_m2": {"lower grain": 1.23, "upper grain": 1.21}, "percent_of_channels_reflected": {"lower grain": 55.0, "upper grain": 54.3}, "percent_that_must_reflect_for_want_of_a_channel_at_the_same_wavevector_of_this_cell": {"lower grain": 4.0, "upper grain": 3.0}, "change_in_the_resistance_on_every_other_k_point_percent": 1.5}, "PBEsol": {"specific_resistance_fOhm_m2": 0.949, "conductance_per_fOhm_m2": 0.5731, "perfect_crystal's_ballistic_conductance_per_fOhm_m2": {"lower grain": 1.26, "upper grain": 1.25}, "percent_of_channels_reflected": {"lower grain": 54.6, "upper grain": 54.1}, "percent_that_must_reflect_for_want_of_a_channel_at_the_same_wavevector_of_this_cell": {"lower grain": 4.0, "upper grain": 3.0}, "change_in_the_resistance_on_every_other_k_point_percent": 0.6}, "LAK": {"specific_resistance_fOhm_m2": 1.05, "conductance_per_fOhm_m2": 0.5268, "perfect_crystal's_ballistic_conductance_per_fOhm_m2": {"lower grain": 1.18, "upper grain": 1.16}, "percent_of_channels_reflected": {"lower grain": 55.4, "upper grain": 54.7}, "percent_that_must_reflect_for_want_of_a_channel_at_the_same_wavevector_of_this_cell": {"lower grain": 4.0, "upper grain": 3.0}, "change_in_the_resistance_on_every_other_k_point_percent": 1.2}}, "its_range_across_methods_as_percent_of_their_mean": 9.7, "resistivity_that_one_such_boundary_across_a_line_every_10_nm_would_add_uOhm_cm": {"r²SCAN": 9.9, "PBEsol": 9.49, "LAK": 10.5}, "the_clean_boundary": {"r²SCAN_energy_J_m2": 2.13, "specific_resistance_fOhm_m2": {"r²SCAN": 0.928, "PBEsol": 0.891, "LAK": 0.975}}, "added_resistance": {"fOhm_m2": {"r²SCAN": 0.062, "PBEsol": 0.057, "LAK": 0.07}, "as_percent_of_the_clean": {"r²SCAN": 6.7, "PBEsol": 6.4, "LAK": 7.2}, "agreement": "Every method has the resistance rise.", "fOhm_m2_on_every_other_k_point": {"r²SCAN": 0.066, "PBEsol": 0.06, "LAK": 0.072}}, "the_boundary": {"about": "In r²SCAN, against the perfect crystal with as many atoms. An atom is disturbed if its dozen or so nearest neighbours lie, as a root mean square, over 0.27 Å from their places on either side. Those counts, the distances and the holes are of the host's atoms alone. A guest's neighbours reach to 1.25 times its shortest bond to another element, allowing for the atoms' sizes.", "guests": [{"height_over_the_boundary's_plane_A": -2.4, "neighbours_A": [["Mo", 2.01], ["Mo", 2.06], ["Mo", 2.12], ["Mo", 2.17], ["Mo", 2.18], ["Mo", 2.22]], "Voronoi_volume_A3": 9.8, "Bader_charge_e": -1.57}], "the_guest_in_the_bulk": {"sort": "an added atom", "neighbours_A": [["Mo", 1.95], ["Mo", 1.95], ["Mo", 2.18], ["Mo", 2.18], ["Mo", 2.18], ["Mo", 2.18]], "Voronoi_volume_A3": 9.2, "Bader_charge_e": -1.56}, "farthest_that_a_host_atom_moved_A": 0.6, "with_the_guests": {"repeat's_area_A2": 150.6, "excess_volume_A3_per_A2": 0.29, "disturbed_atoms_per_nm2": 35.2, "thickness_of_their_layer_A": 7.3, "change_in_pairs_within_3.8_A_per_nm2": {"Mo–Mo": -10.0}, "shortest_distances_A": {"Mo–Mo": {"here": 2.46, "in_the_bulk": 2.73}}, "roomiest_hole's_distance_to_its_atoms_A": {"here": 2.14, "in_the_bulk": 1.76}}, "clean": {"repeat's_area_A2": 150.6, "excess_volume_A3_per_A2": 0.23, "disturbed_atoms_per_nm2": 34.5, "thickness_of_their_layer_A": 5.6, "change_in_pairs_within_3.8_A_per_nm2": {"Mo–Mo": -10.6}, "shortest_distances_A": {"Mo–Mo": {"here": 2.42, "in_the_bulk": 2.73}}, "roomiest_hole's_distance_to_its_atoms_A": {"here": 2.12, "in_the_bulk": 1.76}}}, "structure": {"repeat_in_the_plane_A": [[10.4499, 0.0, 0.0], [0.95, 14.4074, 0.0]], "lower_crystal": {"fills_the_heights_below_A": 0.0, "vectors_A": [[-5.225, 0.0, 0.0], [-0.95, -14.4074, 0.0], [0.475, -5.1992, 0.2078]], "atoms_A": [["Mo", 5.462, 9.803, -0.104]]}, "atoms_between_A": [["Mo", 0.708, 4.609, 0.064], ["Mo", 5.932, 4.618, 0.063], ["Mo", 2.142, 13.806, 0.33], ["Mo", 7.366, 13.807, 0.335], ["Mo", 7.828, 8.615, 0.536], ["Mo", 2.615, 8.611, 0.538], ["Mo", 3.092, 3.419, 0.697], ["Mo", 8.308, 3.416, 0.698], ["Mo", 4.514, 12.606, 0.961], ["Mo", 9.738, 12.613, 0.962], ["Mo", 10.196, 7.436, 1.116], ["Mo", 4.991, 7.422, 1.165], ["Mo", 0.241, 2.232, 1.319], ["Mo", 5.463, 2.237, 1.319], ["Mo", 1.663, 11.426, 1.602], ["Mo", 6.89, 11.421, 1.604], ["Mo", 2.155, 6.23, 1.754], ["Mo", 7.355, 6.238, 1.761], ["Mo", 2.62, 1.029, 1.95], ["Mo", 7.848, 1.03, 1.953], ["Mo", 9.253, 10.236, 2.226], ["Mo", 4.037, 10.234, 2.229], ["Mo", 9.723, 5.041, 2.368], ["Mo", 4.519, 5.058, 2.389], ["Mo", 5.945, 14.247, 2.579], ["Mo", 11.164, 14.246, 2.586], ["Mo", 1.193, 9.075, 2.845], ["Mo", 6.408, 9.044, 2.868], ["Mo", 1.663, 3.86, 2.964], ["Mo", 6.877, 3.865, 2.964], ["Mo", 3.096, 13.035, 3.255], ["Mo", 8.323, 13.037, 3.269], ["Mo", 8.746, 7.882, 3.453], ["Mo", 3.549, 7.864, 3.459], ["Mo", 9.278, 2.671, 3.589], ["Mo", 4.045, 2.68, 3.593], ["Mo", 0.654, 6.718, 3.861], ["Mo", 5.438, 11.846, 3.882], ["Mo", 10.658, 11.861, 3.888], ["Mo", 5.939, 6.661, 4.086], ["Mo", 1.207, 1.481, 4.195], ["Mo", 6.441, 1.477, 4.203], ["Mo", 2.611, 10.67, 4.535], ["Mo", 7.835, 10.672, 4.537], ["Mo", 8.3, 5.489, 4.67], ["Mo", 3.03, 5.497, 4.725], ["Mo", 3.627, 0.246, 4.806], ["Mo", 8.826, 0.265, 4.857], ["Mo", 10.202, 9.51, 5.145], ["Mo", 4.978, 9.492, 5.152], ["Mo", 5.487, 4.275, 5.287], ["Mo", 0.274, 4.303, 5.327], ["Mo", 1.661, 13.481, 5.448], ["Mo", 6.897, 13.483, 5.453], ["C", 1.27, 6.24, 5.764], ["Mo", 7.859, 3.128, 5.774], ["Mo", 2.627, 3.074, 5.812], ["Mo", 2.125, 8.244, 5.83], ["Mo", 7.347, 8.276, 5.835], ["Mo", 9.823, 7.071, 6.236], ["Mo", 4.577, 7.091, 6.268], ["Mo", 3.981, 12.338, 6.346], ["Mo", 9.198, 12.388, 6.395], ["Mo", 10.206, 1.865, 6.455], ["Mo", 5.015, 1.867, 6.459], ["Mo", 1.053, 11.141, 6.765], ["Mo", 6.278, 11.116, 6.767], ["Mo", 2.352, 0.726, 6.952], ["Mo", 7.483, 0.828, 7.108], ["Mo", 6.863, 5.908, 7.153], ["Mo", 8.811, 9.859, 7.398], ["Mo", 3.576, 9.865, 7.414], ["Mo", 3.996, 4.505, 7.52], ["Mo", 9.138, 4.529, 7.604], ["Mo", 1.666, 5.592, 7.62], ["Mo", 6.005, 13.939, 7.79], ["Mo", 11.261, 14.024, 7.833], ["Mo", 6.685, 3.195, 8.055], ["Mo", 1.441, 2.778, 8.234], ["Mo", 5.999, 9.026, 8.288], ["Mo", 0.761, 9.077, 8.339], ["Mo", 9.415, 6.966, 8.68], ["Mo", 4.127, 6.914, 8.692], ["Mo", 2.265, 11.763, 8.954], ["Mo", 7.479, 11.726, 8.957], ["Mo", 3.497, 14.086, 9.204], ["Mo", 8.757, 13.981, 9.224], ["Mo", 4.028, 2.051, 9.245], ["Mo", 9.209, 1.992, 9.248], ["Mo", 5.423, 4.485, 9.722], ["Mo", 10.659, 4.416, 9.735], ["Mo", 6.812, 6.704, 9.838], ["Mo", 9.854, 11.225, 9.898], ["Mo", 4.608, 11.268, 9.918], ["Mo", 1.562, 6.763, 9.957], ["Mo", 8.308, 8.944, 9.96], ["Mo", 3.096, 8.966, 9.965], ["Mo", 5.944, 13.604, 10.392], ["Mo", 11.17, 13.584, 10.414], ["Mo", 6.381, 1.55, 10.442], ["Mo", 1.144, 1.537, 10.574], ["Mo", 2.617, 3.894, 10.728], ["Mo", 7.83, 3.861, 10.752], ["Mo", 9.211, 6.153, 11.124], ["Mo", 3.996, 6.178, 11.153], ["Mo", 5.437, 8.486, 11.19], ["Mo", 10.649, 8.508, 11.224], ["Mo", 6.905, 10.749, 11.329], ["Mo", 1.689, 10.759, 11.335], ["Mo", 3.114, 13.097, 11.595], ["Mo", 8.323, 13.084, 11.606], ["Mo", 8.761, 1.033, 11.785], ["Mo", 3.554, 1.054, 11.785], ["Mo", 4.969, 3.328, 12.064], ["Mo", 10.186, 3.328, 12.068], ["Mo", 6.403, 5.671, 12.323], ["Mo", 1.171, 5.668, 12.347], ["Mo", 7.818, 7.979, 12.485], ["Mo", 2.603, 7.999, 12.512], ["Mo", 9.268, 10.293, 12.6], ["Mo", 4.05, 10.301, 12.603], ["Mo", 5.46, 12.595, 12.79], ["Mo", 10.687, 12.587, 12.794], ["Mo", 5.936, 0.527, 13.022], ["Mo", 0.712, 0.521, 13.043], ["Mo", 7.34, 2.832, 13.244], ["Mo", 2.121, 2.841, 13.266], ["Mo", 8.766, 5.147, 13.536], ["Mo", 3.545, 5.149, 13.537], ["Mo", 10.189, 7.482, 13.733], ["Mo", 4.972, 7.487, 13.737], ["Mo", 6.404, 9.787, 13.877], ["Mo", 1.182, 9.789, 13.886], ["Mo", 7.834, 12.1, 14.052], ["Mo", 2.617, 12.099, 14.053], ["Mo", 8.308, 0.026, 14.276], ["Mo", 3.094, 0.032, 14.284], ["Mo", 9.722, 2.333, 14.521], ["Mo", 4.505, 2.338, 14.526], ["Mo", 0.7, 4.652, 14.777], ["Mo", 5.925, 4.653, 14.778], ["Mo", 7.349, 6.975, 14.986], ["Mo", 2.128, 6.977, 14.991], ["Mo", 8.77, 9.284, 15.139], ["Mo", 3.557, 9.289, 15.15]], "upper_crystal": {"fills_the_heights_above_A": 15.248, "vectors_A": [[-5.225, 0.0, 0.0], [-0.95, -14.4074, 0.0], [1.425, 2.3177, 0.2078]], "atoms_A": [["Mo", 8.776, 9.286, 15.144]]}}, "run_times": ["relaxations of the guest in the boundary's holes, on the learned potential PET-MAD (288 atoms): 974 s on 32 vCPUs (AMD EPYC).", "r²SCAN relaxation of the boundary with its guest, in our DFT code (288 atoms): 30 s on one H200.", "r²SCAN single points of the grains' perfect crystals, in our DFT code, 2 runs (1 atoms): 8 to 12 s each on one H200.", "r²SCAN relaxation of the clean boundary, in our DFT code (286 atoms): 16 s on one H200.", "relaxations of the guest in the perfect crystal's holes, on the learned potential PET-MAD (145 atoms): 44 s on 32 vCPUs (AMD EPYC).", "r²SCAN relaxation of the guest in the perfect crystal, in our DFT code, 2 runs (144 to 145 atoms): 14 to 24 s each on one H200.", "r²SCAN single point of the perfect supercell, in our DFT code, 2 runs (144 atoms): 8 to 79 s each on one H200.", "r²SCAN single point of the guest in the perfect crystal, in our DFT code (145 atoms): 89 s on one H200.", "PBEsol relaxation of the bulk, in our DFT code (1 atoms): 7 s on 16 vCPUs (AMD EPYC).", "PBEsol single point of the guest in the perfect crystal, in our DFT code (145 atoms): 55 s on one H200.", "PBEsol single point of the perfect supercell, in our DFT code (144 atoms): 38 s on one H200.", "RPBE relaxation of the bulk, in our DFT code (1 atoms): 9 s on 16 vCPUs (AMD EPYC).", "RPBE single point of the guest in the perfect crystal, in our DFT code (145 atoms): 60 s on one H100.", "RPBE single point of the perfect supercell, in our DFT code (144 atoms): 38 s on one H200.", "r²SCAN single point of the bicrystal with its guests, in our DFT code (288 atoms): 175 s on one H200.", "PBEsol single point of the bicrystal with its guests, in our DFT code (288 atoms): 90 s on one H200.", "PBEsol single points of the grains' perfect crystals, in our DFT code (1 atoms): 18 s on one H200.", "RPBE single point of the bicrystal with its guests, in our DFT code (288 atoms): 99 s on one H200.", "RPBE single points of the grains' perfect crystals, in our DFT code (1 atoms): 10 s on one H200.", "r²SCAN single point of the bicrystal, in our DFT code (286 atoms): 163 s on one H200.", "PBEsol single point of the bicrystal, in our DFT code (286 atoms): 86 s on one H200.", "RPBE single point of the bicrystal, in our DFT code (286 atoms): 91 s on one H200.", "r²SCAN transmission in our DFT code, 2 runs (432 to 433 atoms): 554 s each on one H200.", "PBEsol transmission in our DFT code, 2 runs (432 to 433 atoms): 502 to 567 s each on one H200.", "LAK transmission in our DFT code, 2 runs (432 to 433 atoms): 595 to 610 s each on one H200.", "r²SCAN relaxation of the boundary with its guests taken out again, in our DFT code (286 atoms): 22 s on one H200."]}